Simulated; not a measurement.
{"formula": "SrTe3O8", "space_group": "P4_2/m", "property": "quasiparticle band gap", "method": {"name": "G₀W₀ from r²SCAN, without phonons or spin–orbit coupling, but for the values that name the coupling", "program": "dft", "known_error": "In our tests on 25 oxides such as SnO₂, CaO and LaAlO₃, G₀W₀ from r²SCAN missed 12 measured band gaps by 0.4 eV on average, either way, and lay 0.3 above 13 edges of absorption."}, "notes": ["For the gap with spin–orbit coupling, each band edge is moved as the coupling moves it in r²SCAN.", "Excitons absorb light below this gap: by some tens of meV in a covalent semiconductor, by up to several tenths of an eV in an oxide, and by 1 to 4 eV where molecular ions or separate groups, such as NO₂⁻ or VO₄³⁻, hold them.", "The DFT code gives the quasiparticle levels, and our own scripts extrapolate them in plane waves and k-points and interpolate them onto a denser mesh of k-points."], "caution": "Some of these results are doubtful; see the notes after them.", "structure": {"cell": {"a": 6.87, "c": 6.776}, "sites": [["Sr", "2e", 0, 0, 0.25], ["Te", "2c", 0, 0.5, 0], ["Te", "4j", 0.436, 0.2169, 0], ["O", "4j", 0.119, 0.2453, 0], ["O", "4j", 0.3231, 0.9541, 0], ["O", "8k", 0.1852, 0.5901, 0.1947]], "relaxed_in": "r²SCAN", "starting_structure": "a measured one from the Crystallography Open Database"}, "values": {"band_gap_eV": 4.3, "gap_type": "indirect, but nearly direct", "valence_top_at": "Z", "conduction_bottom_at": "R", "least_direct_gap_eV": 4.35, "least_direct_gap_at": "R", "numerical_error_eV": 0.06, "quasiparticle_weight_at_valence_top": 0.78, "quasiparticle_weight_at_conduction_bottom": 0.81, "gap_between_the_same_states_in_r²SCAN_eV": 2.98, "gap_between_the_same_states_with_bare_exchange_eV": 10.4, "band_gap_with_spin_orbit_eV": 4.26, "least_direct_gap_with_spin_orbit_eV": 4.31}, "ground_state": {"method": "r²SCAN", "program": "dft", "energy_above_hull_meV_per_atom": 0, "band_gap_eV": 2.98, "band_gap_with_spin_orbit_eV": 2.95, "magnetic_order": "none"}, "notes_on_the_results": {"notes": ["Other k-points, in another valley or along a flat band, lie so near an edge in energy that whether the gap is direct is too close to tell. Taken at face value, the valence band is 0.05 eV lower at R than at Z.", "On 16 k-points, with the screening and the empty bands cut off at 100 eV, G₀W₀'s gap is an unconverged 4.23 eV. Extrapolating the mesh, from 8 and 16 points, changes that by 0.00 eV. Extrapolating the basis, by runs with harder PAW files and cutoffs of up to 260 eV on a coarser mesh, and by a remainder that is fitted to higher cutoffs in small cells, changes it by +0.07 eV. The numerical error is about ±0.06 eV, mostly from the basis."]}, "run_times": {"this_property": ["G₀W₀@r²SCAN quasiparticle energies with their ground state, 4 runs (24 atoms): from 37 s (2 k-points, 832 bands, 100 eV screening cutoff) to 2.6 min (2 k-points, 1,645 bands, 165 eV screening cutoff) on 4 vCPUs (Intel Xeon), summing to 6.4 min.", "G₀W₀@r²SCAN quasiparticle energies with their ground state, 2 runs (24 atoms): 22 s (16 k-points, 832 bands, 100 eV screening cutoff) and 2.9 min (2 k-points, 3,151 bands, 260 eV screening cutoff) on 16 vCPUs (Intel Xeon).", "r²SCAN single point with band energies (24 atoms, 36 k-points, bands at 1 k-point): 7 s on 16 vCPUs (Intel Xeon).", "r²SCAN+SOC single point with band energies (24 atoms, 36 k-points, with a search for the band edges over many further k-points): 21 s on 16 vCPUs (Intel Xeon).", "Together these used 85 vCPU-minutes."]}}